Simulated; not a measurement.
{"formula": "Ba8Ni2Au", "space_group": "C2/m", "property": "Bader charges", "method": {"name": "r²SCAN, with Bader's analysis of the density", "program": "our DFT code", "known_error": "In our tests on over 100 crystals, our DFT code's and VASP's mean charges of an element differed by 0.01 e in the median, and by about 0.3 e at most, in perchlorates, where our DFT code's match a calculation with all the electrons."}, "notes": ["Sites are numbered by element in the order of the structure's list, and are given only where an element's atoms differ by 0.05 e or more.", "A Bader charge is not an oxidation state: in a salt it's usually smaller, and in an alloy it also counts how the atoms share the space.", "Our own script averages the atoms' charges, and gives any maximum of the density on a bond between two like atoms of a non-metal or metalloid to those atoms.", "Electrons between the atoms, as in an electride, count as an atom's unless the density has a maximum there.", "The values leave out spin–orbit coupling."], "structure": {"cell": {"a": 14.281, "b": 11.018, "c": 6.801, "beta": 92.14}, "sites": [["Ba", "4i", 0.1795, 0, 0.7365], ["Ba", "4i", 0.3966, 0, 0.2549], ["Ba", "8j", 0.1101, 0.2271, 0.2372], ["Ni", "4i", 0.3887, 0, 0.7537], ["Au", "2a", 0, 0, 0]], "relaxed_in": "r²SCAN", "starting_structure": "a calculated one from the Alexandria database"}, "values": {"mean_charges_e": {"Ba": 0.64, "Ni": -1.63, "Au": -1.82}, "charges_of_unlike_sites_e": {"Ba1": 0.46, "Ba2": 0.83, "Ba3": 0.62}, "mean_basin_volumes_Å3": {"Ba": 49.7, "Ni": 41.3, "Au": 54.5}}, "ground_state": {"method": "r²SCAN", "program": "our DFT code", "energy_above_hull_meV_per_atom": 88, "magnetic_order": "none"}, "run_times": {"this_property": ["Our DFT code, r²SCAN single point with Bader charges (11 atoms, 192 k-points): 29 s on 16 vCPUs (AMD EPYC)."]}}